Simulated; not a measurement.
{"film": "amorphous In–Zn oxide (In:Zn = 1:3)", "defect": "an oxygen vacancy", "method": "Plane-wave PAW DFT in VASP 6.6.1, with the potentials In_d, Ga_d_GW, Zn, O and H, at 450 eV, in a periodic amorphous cell of about 72 metal atoms, made self-consistent at the one k-point (¼, ¼, ¼). Each run begins with a rough one in PBEsol, which in a charged cell gives a BRMIX warning, as it starts from neutral atoms. Every run is a single point at a structure that r²SCAN relaxed in our DFT code, in a cell that a learned potential had quenched. A defect's structure is a minimum from a search about one site. It needn't be the lowest there, nor its charge the stable one. The cell has one defect for about 100 O, and a uniform background cancels any charge. Its O are matched to the perfect film's by the least movement, which also names any vacant site, and a distance from the defect is from the nearest of that site and its H. r²SCAN and LAK are meta-GGAs, and HSE06 is a screened hybrid. A quadrupole coupling, as NMR sees it, is C_Q = eQV_zz/h, where V_zz is the largest principal value in size of the electric field gradient at the nucleus, with the atoms at rest and no spin. η is that tensor's asymmetry, from 0 to 1, and near 1 the sign of C_Q means little. Q is 2.85783 for ²H, −25.58 for ¹⁷O, 772 for ¹¹⁵In, 107 for ⁷¹Ga and 122 for ⁶⁷Zn, in mb (Pyykkö, Mol. Phys. 116, 1328, 2018), the last good to 8%. The cores are frozen, so their polarisation is left out. The atoms described are any H, any hydroxyl's O, the nearest metal to any H on metal and, where electrons are trapped, the nearby metal or pair of metals whose spheres gain most s electrons in r²SCAN. Beside an H, those must also match the metals that hold the electrons in our DFT code. If that leaves no O or no metal, the most changed one is added, which is that within 4 Å whose 1s level the defect moves most, up or down. In, Ga and Zn count as bonded to O within 2.65, 2.35 and 2.5 Å, and to H within 2.45, 2.2 and 2.25, and H to O within 1.3.", "film's_making": "The film is modelled by 7 cubic, periodic and stoichiometric cells of 153 atoms, with no surface and no hydrogen of their own. A learned potential cooled each from a melt, at 30 K/ps from 1,900 to 700 K, at no pressure. Most compositions were cooled more slowly, but those like this one then tend to crystallise. 3 more of this film's cells were dropped for beginning to crystallise. r²SCAN relaxed the cells to zero pressure, though a cube keeps a shear stress of about 1 GPa, and aged them: it put a vacancy (neutral, and +2) or a proton at each O, or a hydride beside each metal atom, relaxed, undid that and relaxed again, and kept any form that was over 0.04 eV lower with no O–O or metal–metal bond. A wider search can still find lower ones. A sputtered or ALD film isn't made so, and its structure may differ.", "known_errors": "Against PySCF's r²SCAN with all electrons in 11 small molecules, the gradients at In, Ga and Zn were on average 10 to 12% too small with the usual potentials, and 2 to 4% with semicore ones, which free the next s and p shells. With either they were about 4% too small at O, and 3% too large at H. In four cells of amorphous InGaZnO₄, semicore potentials raised In's by 10%, Ga's by 9% and Zn's by 4%. No value here is corrected for that. In five defects' cells with the usual potentials, a cutoff of 600 eV or four k-points moved an element's in r²SCAN by under 1% on average. No larger cell was tried, and no second code has repeated a film.", "lab_check": "Against seven measured couplings of Zn, Ga and O in crystalline oxides and hydroxides, r²SCAN's median miss was 20%, which misses our bar of 15%, LAK's 20% and HSE06's 18%. r²SCAN's were 20 to 26% too small at three Ga, 43% at the one Zn, and up to 17% too large at three O. With semicore potentials, which we tried afterwards, its median miss was 18%. We found none at In or H, or in a film.", "series": "Quadrupole couplings: oxygen vacancies in amorphous In–Zn oxide (In:Zn = 1:3)", "cell": {"name": "cell 7, site 93", "atoms_with_no_defect": "In18 Zn54 O81", "side_Å": 12.42, "film's_density_g/cm³": 6.03}, "charge": "0", "metals_about_the_vacant_site_in_the_perfect_film": "In2Zn2", "atoms_within_4_Å_of_the_defect_or_described_below,_by_their_numbers_in_this_cell,_xyz_in_Å": "the vacant site: 0.00 0.00 0.00; In 12: 1.33 -0.23 -0.64; In 17: -1.11 1.58 -0.54; Zn 20: -1.33 -1.14 1.82; O 143: -2.11 0.64 1.48; O 134: 2.60 0.66 0.76; O 108: 0.54 -1.48 2.34; O 97: -1.98 0.14 -2.02; Zn 19: 1.48 2.10 1.35; Zn 67: -1.98 -1.68 -1.46; O 123: 2.19 -2.20 -0.31; O 92: -2.01 -2.48 0.37; O 90: 1.83 0.04 -2.64; O 133: 0.23 3.24 0.19; O 127: -0.29 -2.87 -1.78; O 131: 0.33 1.97 2.98; Zn 38: 0.80 0.14 3.53; O 140: -0.58 2.74 -2.41; In 11: -0.72 0.81 -3.63; Zn 58: -1.60 2.00 2.84; O 145: -3.07 2.36 -0.74; In 9: 1.81 -3.15 1.63", "about_this_form": ["In r²SCAN this form's highest filled level lies 0.3 to 0.7 eV under the conduction edge. ", "The film doesn't go back once this defect is undone, so its changes include a lasting rearrangement."], "nuclei": [{"nucleus": "¹⁷O of atom 92", "is": "the most changed O within 4 Å", "neighbours_(and_how_many_O_each_metal_has)": "Zn at 2.00 Å (4 O), Zn at 2.00 Å (4 O), Zn at 2.09 Å (4 O), In at 2.16 Å (5 O)", "from_the_defect_Å": 3.21, "in_the_perfect_film": "Zn at 1.96 Å (4 O), Zn at 2.01 Å (4 O), Zn at 2.12 Å (5 O), In at 2.13 Å (5 O)", "moved_from_there_Å": 0.26, "in_the_perfect_film_in_r²SCAN": {"C_Q_MHz": 3.34, "η": 0.86}, "C_Q_MHz": {"r²SCAN": 2.65, "LAK": 2.49, "HSE06": 2.77}, "η": {"r²SCAN": 0.09, "LAK": 0.1, "HSE06": 0.15}}, {"nucleus": "¹¹⁵In of atom 12", "is": "a metal with a share of the trapped electrons", "neighbours": "O at 2.08, 2.09 and 2.17 Å; nearest metal In at 3.04 Å", "from_the_defect_Å": 1.5, "in_the_perfect_film": "O at 2.05, 2.07, 2.12, 2.17 and 2.32 Å; nearest metal Zn at 3.14 Å", "moved_from_there_Å": 0.66, "s_electrons_gained_in_r²SCAN": 0.13, "in_the_perfect_film_in_r²SCAN": {"C_Q_MHz": -198, "η": 0.48}, "C_Q_MHz": {"r²SCAN": 233, "LAK": 239, "HSE06": 250}, "η": {"r²SCAN": 0.32, "LAK": 0.14, "HSE06": 0.27}}, {"nucleus": "¹¹⁵In of atom 17", "is": "a metal with a share of the trapped electrons", "neighbours": "O at 2.12, 2.23, 2.26, 2.26 and 2.45 Å; nearest metal In at 3.04 Å", "from_the_defect_Å": 2.0, "in_the_perfect_film": "O at 2.09, 2.13, 2.20, 2.21, 2.28 and 2.47 Å; nearest metal Zn at 3.05 Å", "moved_from_there_Å": 0.15, "s_electrons_gained_in_r²SCAN": 0.07, "in_the_perfect_film_in_r²SCAN": {"C_Q_MHz": -203, "η": 0.95}, "C_Q_MHz": {"r²SCAN": -198, "LAK": -211, "HSE06": -215}, "η": {"r²SCAN": 0.73, "LAK": 0.68, "HSE06": 0.7}}], "other_atoms_within_4_Å": {"columns": "the atom (and its neighbours), its distance from the defect in Å, C_Q in MHz in the perfect film in r²SCAN, the same here in r²SCAN, LAK and HSE06, and η here in r²SCAN", "rows": ["Zn 20 (4 O, was 5 O) 2.53 -20.9 -15.9 -16.2 -16.3 0.64", "O 143 (In2Zn2) 2.65 1.65 2.25 2.11 2.35 0.29", "O 134 (InZn2) 2.79 3.58 3.48 3.21 3.65 0.79", "O 108 (InZn3) 2.82 -3.79 -2.87 2.75 -3.05 0.99", "O 97 (In2Zn2) 2.83 3.03 -3.25 -3.19 -3.44 0.69", "Zn 19 (4 O) 2.90 -19.0 -16.5 -16.7 -17.2 0.81", "Zn 67 (4 O) 2.98 -17.3 24.5 25.1 25.2 0.89", "O 123 (In3Zn) 3.12 2.46 2.35 2.25 2.39 0.40", "O 90 (In2Zn, was In3Zn) 3.22 4.17 3.69 3.27 3.87 0.61", "O 133 (In2Zn2) 3.26 2.03 2.13 2.11 2.16 0.39", "O 127 (In2Zn2) 3.39 3.90 4.38 4.15 4.58 0.27", "O 131 (Zn4) 3.59 1.91 1.95 1.84 2.03 0.68", "Zn 38 (4 O) 3.62 -12.1 -11.2 -11.4 -11.5 0.65", "O 140 (In3Zn) 3.70 4.10 4.19 3.94 4.34 0.25", "In 11 (5 O, was 6 O) 3.79 -178 279 276 295 0.78", "Zn 58 (4 O) 3.82 17.0 14.9 15.3 15.3 0.38", "O 145 (InZn3) 3.94 3.53 3.60 3.37 3.74 0.57", "In 9 (6 O) 3.98 86 -67 -66 -71 0.85"]}, "run_times": ["r²SCAN ground state, with core levels and field gradients, in VASP, 2 runs (152 to 153 atoms): 355 to 404 s each on 16 vCPUs (AMD EPYC, Intel Xeon).", "LAK ground state, with core levels and field gradients, in VASP (152 atoms): 641 s on 16 vCPUs (AMD EPYC).", "HSE06 ground state, with core levels and field gradients, in VASP (152 atoms): 2,503 s on 16 vCPUs (AMD EPYC)."]}